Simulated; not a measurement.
{"formula": "Ba2HgTe2F2", "space_group": "P-4m2", "property": "orbital make-up of the electronic states", "method": {"name": "r²SCAN+rVV10, with Löwdin's projections of the states", "program": "our DFT code", "known_error": "In our tests on 61 crystals, our DFT code and VASP agreed within 0.05 eV on a centre and 1 point on a share nine times in ten, but another choice of orbitals often changes a share by 10 to 60% of itself, and typically moves a centre by 0.1 eV, or by 0.3 for an early metal's d and 0.7 for a metal's p."}, "notes": ["Our DFT code projects the states on free atoms' orbitals, made orthogonal by Löwdin's method, and our own script averages over energy, so counts and shares are approximate.", "A shell's centre is the mean energy of the middle 80% of its filled states, over all its element's atoms, and its marks are the means around their 10% and 90% points. Its count includes its share of the bonds, so a formally empty shell has one too.", "What a shell has below the lowest energy that is counted, as in the 2s bands of N, O and F, is left out, so its count can be short.", "Energies are from the valence-band top, and states are counted down to −12 eV, or −17 for Ba 5p, Hg 5d and Te 5s. A shell may have gaps between its marks, so its centre is a mean and needn't be a level. Weight in a distant band can pull a mark far out, and the centre too.", "The shares of the highest filled and the lowest empty state are means over any states that are degenerate with them. Those within 0.3 eV can differ, since a flatter band nearby can outweigh that state.", "The empty d shell of Ba is projected on for the shares, and not for the counts.", "The d shell of Ba is wide enough to take in part of the neighbours' states, so its weight in the filled states can be too high.", "These states are calculated without spin–orbit coupling, which would split Ba 5p, Hg 5d and Te 5p.", "The remaining notes are on the crystal's structure and ground state.", "The gap in r²SCAN+rVV10 is typically 20 to 30% too narrow, by our tests.", "With spin–orbit coupling a gap in r²SCAN+rVV10 is usually too narrow, so it needn't be nearer the real one than the gap without."], "caution": "Some of these results are doubtful; see the notes after them.", "structure": {"cell": {"a": 4.534, "c": 9.459}, "sites": [["Ba", "2g", 0, 0.5, 0.3528], ["Hg", "1a", 0, 0, 0], ["Te", "2g", 0, 0.5, 0.8179], ["F", "1c", 0.5, 0.5, 0.5], ["F", "1d", 0, 0, 0.5]], "relaxed_in": "r²SCAN+rVV10", "starting_structure": "a calculated one from the Open Quantum Materials Database"}, "values": {"filled_shells": {"Ba 5p": {"electrons_per_atom": 6.0, "centre_eV": -12.64, "lower_mark_eV": -12.9, "upper_mark_eV": -11.7}, "Hg 5d": {"electrons_per_atom": 10.0, "centre_eV": -6.73, "lower_mark_eV": -7.0, "upper_mark_eV": -6.3}, "Te 5s": {"electrons_per_atom": 1.9, "centre_eV": -10.38, "lower_mark_eV": -11.1, "upper_mark_eV": -7.9}, "Te 5p": {"electrons_per_atom": 5.1, "centre_eV": -1.47, "lower_mark_eV": -4.1, "upper_mark_eV": -0.5}, "F 2p": {"electrons_per_atom": 5.7, "centre_eV": -5.04, "lower_mark_eV": -5.3, "upper_mark_eV": -4.7}}, "shares_within_0.3_eV_of_the_valence_band_top_percent": {"Te 5p": 86, "Ba 5d": 8, "Hg 5d": 4, "F 2p": 1, "the rest": 2}, "shares_within_0.3_eV_of_the_conduction_band_bottom_percent": {"Te 5p": 30, "Te 5s": 12, "Ba 5d": 10, "F 2p": 1, "Hg 5d": 1, "the rest": 46}, "shares_of_the_highest_filled_state_percent": {"Te 5p": 87, "Ba 5d": 6, "Hg 5d": 4, "F 2p": 1, "the rest": 2}, "shares_of_the_lowest_empty_state_percent": {"Te 5p": 27, "Te 5s": 14, "Ba 5d": 9, "Hg 5d": 1, "the rest": 49}}, "ground_state": {"method": "r²SCAN+rVV10", "program": "our DFT code", "energy_above_hull_meV_per_atom": 0, "magnetic_order": "none"}, "notes_on_the_results": {"notes": ["The highest energy at which Ba 5p holds most of the states is −12.44 eV, and the next band begins 1.60 eV above that.", "The rest of the states lies in shells that aren't named, such as most elements' outer s, or in no orbital, as between the atoms. At the conduction-band bottom it is so large that the named shells are a poor description. Most metals' empty p shells aren't projected on, so their neighbours' counts and shares take in part of that weight."]}, "run_times": {"this_property": ["Our DFT code, r²SCAN+rVV10 single point with density of states, 2 runs (7 atoms, 108 k-points, 864-point k-mesh for the density of states): 19 s each on 16 vCPUs (Intel Xeon).", "Of these, the runs added for the analysis of the shells (methods run: r²SCAN+rVV10) used 5.1 vCPU-minutes.", "Of these, the runs added for the analysis of the band edges (methods run: r²SCAN+rVV10) used 5.1 vCPU-minutes.", "A calculation may also rest on runs that weren't added for it."]}}